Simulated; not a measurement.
{"formula": "Hg2CdTe3", "space_group": "Cc", "property": "effective masses", "method": {"name": "HSE06 with spin–orbit coupling and without phonons, as the bare bands' conductivity masses, averaged over each edge's carriers at 300 K", "program": "dft"}, "caution": "Some of these results are doubtful; see the notes after them.", "values": {"electron_mass_mₑ": 0.029, "electron_mass_in_the_lightest_direction_mₑ": 0.028, "electron_mass_in_the_heaviest_direction_mₑ": 0.031, "electron_density_of_states_mass_mₑ": 0.024, "effective_density_of_conduction_states_at_300_K_per_cm3": 9.2e+16, "hole_mass_mₑ": null}, "structure": {"cell": {"a": 7.987, "b": 13.836, "c": 7.992, "beta": 109.48}, "sites": [["Hg", "4a", 0, 0.0832, 0], ["Hg", "4a", 0.0005, 0.25, 0.5005], ["Cd", "4a", -0.0003, 0.4166, 0.9997], ["Te", "4a", 0.3745, 0.4165, 0.1249], ["Te", "4a", 0.3755, 0.0829, 0.1256], ["Te", "4a", 0.3757, 0.2498, 0.6253]], "relaxed_in": "r²SCAN+rVV10", "starting_structure": "a calculated one from the Alexandria database"}, "ground_state": {"method": "r²SCAN+rVV10", "program": "dft", "energy_above_hull_meV_per_atom": 4, "magnetic_order": "none"}, "notes_on_the_results": {"notes": ["Electrons at 300 K, from the DFT code's levels in HSE06, with spin–orbit coupling. The sums are on a k-mesh of 456,192 points, calculated only where there are carriers. HSE06's levels were found at 204 distinct points, and give a gap of 0.18 eV. The electrons lie in one valley at Γ.", "Over all their valleys, the conductivity mass is 0.028 mₑ at 3° from [10−1], 0.029 along b and 0.031 at 3° from [101], with a harmonic mean of 0.029. The density-of-states mass is 0.024 mₑ, and so the complexity factor is 0.7, which is that mass over the conductivity mass's harmonic mean in all three directions, both unrounded, to the power 3/2. Among the calculated states within 0.1 eV of the edge, the next band lies at least 1.14 eV higher at the same wavevector.", "By our limits, HSE06 was made self-consistent on a thinned k-mesh here. In our tests such a mesh left light masses up to 18% off where the direct gap was under 0.8 eV.", "The least direct gap is only 0.18 eV. Light masses often go nearly as that gap, and then share HSE06's error in it. Their mean at 300 K can be well above the mass at the edge itself.", "Holes at 300 K, from the DFT code's levels in HSE06, with spin–orbit coupling. The sums are on a k-mesh of 91,728 points, calculated only where there are carriers. HSE06's levels were found at 1,615 distinct points, and give a gap of 0.18 eV. The holes lie in one valley at Γ.", "Over all their valleys, the conductivity mass is 0.44 mₑ along b, 0.45 at 2° from [10−1] and 0.48 at 2° from [101], with a harmonic mean of 0.46. The density-of-states mass is 0.61 mₑ, and so the complexity factor is 1.5, which is that mass over the conductivity mass's harmonic mean in all three directions, both unrounded, to the power 3/2. Somewhere among the calculated states within 0.1 eV of the edge, the band comes within 0.015 eV of the next.", "The holes' figures aren't settled, and so give no value, since the sums were checked on no finer k-mesh, which would pass the 2,500 k-points at which we stop.", "The remaining notes are on the crystal's structure and ground state.", "In r²SCAN+rVV10, a gap as narrow as this crystal's is often half the real one, or less."], "on_the_method": {"known_error": "We have no test on so narrow a gap, and in our tests on 15 crystals without moments and with gaps over 1 eV, HSE06's electron masses were typically 10% from the measured ones, while holes' are less sure."}}, "run_times": {"this_property": ["HSE06 single point (12 atoms, 36 k-points): 26 s on 32 vCPUs (AMD EPYC).", "HSE06 single point with band energies (12 atoms, 36 k-points, bands at 5 k-points): 62 s on 32 vCPUs (Intel Xeon).", "r²SCAN single point with band energies, 2 runs (12 atoms, 20 k-points, bands at 31 k-points): 62 to 66 s each on 4 vCPUs (AMD EPYC).", "r²SCAN+SOC single point with band energies, 2 runs (12 atoms, 20 k-points, bands at 31 k-points): 89 to 94 s each on 32 vCPUs (AMD EPYC).", "HSE06+SOC single point with band energies, 211 runs (12 atoms, 12 k-points): from 2.8 min (bands at 1 k-point) to 13 min (bands at 8 k-points) on 32 vCPUs (AMD EPYC), summing to 27 h.", "Together these used 858 vCPU-hours."]}}